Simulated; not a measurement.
{"formula": "HfCo2", "space_group": "Fd-3m", "property": "magnetic moments under pressure", "method": {"name": "r²SCAN, from cells of slightly less and more volume with the shape and atoms relaxed, at 0 K", "program": "dft", "known_error": "In our tests of r²SCAN on three strongly magnetic metals, the net moment's fall with pressure was within 12% of the measured one in two of them, but three times too small in YFe₂, and in 29 crystals whose d ln m/d ln V was 1 or more, another meta-GGA found no magnetic order in half, and typically differed by a factor of two in the rest."}, "notes": ["The values leave out spin–orbit coupling.", "The remaining notes are on the crystal's structure and ground state.", "r²SCAN puts the magnetic metals Cr, Fe and Co too low in energy beside many of their compounds, so one that has been made can seem unstable, most of all where that element is among its competing phases.", "r²SCAN can give a metal moments that are too large, or that the real one lacks, and can choose the wrong order."], "caution": "The crystal's structure or ground state is in some doubt; see the notes after the results.", "structure": {"origin_choice": 2, "cell": {"a": 6.89}, "sites": [["Hf", "8a", 0.125, 0.125, 0.125], ["Co", "16d", 0.5, 0.5, 0.5]], "relaxed_in": "r²SCAN", "starting_structure": "a measured one from the Crystallography Open Database"}, "values": {"log_moment_slope_with_log_volume": 1.53, "hydrostatic_bulk_modulus_GPa": 184}, "measured": ["Measured: bulk modulus 167 GPa."], "ground_state": {"method": "r²SCAN", "program": "dft", "energy_above_hull_meV_per_atom": 22, "magnetic_order": "ferromagnetic"}, "notes_on_the_results": {"notes": ["With 2% less and more volume (steps of 0.02 in ln V), and the shape and atoms relaxed, in the same magnetic order, the pressure changes by +3.84 and −3.51 GPa, which is a bulk modulus of 184 GPa.", "The integral of the spin density's size, which is 1.12 μB per atom, changes by −3.03% when squeezed and by +3.09% when stretched, so d ln m/d ln V is 1.53. The net moment changes by −0.022 and +0.023 μB per formula unit.", "The remaining notes are on the crystal's structure and ground state.", "Learned potentials relaxed some other structures of this formula and put them higher, and DFT didn't calculate them, so one may still be lower."]}, "run_times": {"this_property": ["r²SCAN relaxation in a fixed cell, 3 runs (6 atoms, 10×10×10 k-mesh, spin-polarised, 1 step): 7 to 8 s each on 16 vCPUs (AMD EPYC), summing to 23 s."]}}